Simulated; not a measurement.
{"formula": "CuSb2F8", "space_group": "C2/m", "property": "band gap and magnetic moments under pressure", "method": {"name": "r²SCAN+rVV10, from cells of slightly less and more volume with the shape and atoms relaxed, at 0 K", "program": "dft", "known_error": "In our tests of r²SCAN on nine mostly stiff crystals without moments, the gap's dE/d ln V was on average 1.0 eV from the measured one and its dE/dP 7 meV per GPa, though a soft crystal's error per GPa can be many times that, and those tests say nothing of a magnet's slopes."}, "notes": ["Its molecules, chains or layers are only weakly bound to one another, so the modulus, and any slope per GPa, is rough.", "The slopes leave out spin–orbit coupling, which can change them.", "The remaining notes are on the crystal's structure and ground state.", "Without a U, the gap in r²SCAN+rVV10 of a compound with moments on an open d shell can be several times too narrow.", "r²SCAN+rVV10 can choose the wrong magnetic order, or give one to a crystal that really has none."], "caution": "Some of these results are doubtful; see the notes after them.", "structure": {"cell": {"a": 9.626, "b": 7.507, "c": 4.766, "beta": 106.62}, "sites": [["Cu", "2a", 0, 0, 0], ["Sb", "4i", 0.3001, 0, 0.5724], ["F", "4i", 0.1167, 0, 0.7572], ["F", "4i", 0.3889, 0, 0.2414], ["F", "8j", 0.1552, 0.1684, 0.2992]], "relaxed_in": "r²SCAN+rVV10", "starting_structure": "a calculated one from the Alexandria database"}, "values": {"gap_slope_with_pressure_meV_per_GPa": -54.3, "gap_slope_with_log_volume_eV": 1.47, "least_direct_gap_slope_with_log_volume_eV": 1.57, "log_moment_slope_with_log_volume": 0.02, "hydrostatic_bulk_modulus_GPa": 27.1}, "ground_state": {"method": "r²SCAN+rVV10", "program": "dft", "energy_above_hull_meV_per_atom": 73, "band_gap_eV": 1.56, "band_gap_with_spin_orbit_eV": 1.54, "magnetic_order": "antiferromagnetic"}, "notes_on_the_results": {"notes": ["With 2% less and more volume (steps of 0.02 in ln V), and the shape and atoms relaxed, in the same magnetic order, the pressure changes by +0.59 and −0.49 GPa, which is a bulk modulus of 27.1 GPa. Each 1% of volume changes a by 0.22%, b by 0.47% and c by 0.31%, and the angles too.", "The r²SCAN+rVV10 gap changes by −33 meV when squeezed and by +26 meV when stretched, so dE/d ln V is 1.47 eV and dE/dP is −54.3 meV per GPa.", "The least direct gap changes by −32 meV when squeezed and by +31 meV when stretched, so its dE/d ln V is 1.57 eV and its dE/dP is −57.9 meV per GPa.", "The integral of the spin density's size, which is 0.09 μB per atom, changes by −0.04% when squeezed and by +0.03% when stretched, so d ln m/d ln V is 0.02.", "Its elastic constants didn't settle whether the structure is mechanically stable, and these results are for it with its symmetry kept."]}, "run_times": {"this_property": ["r²SCAN+rVV10 relaxation in a fixed cell, 9 runs (22 atoms, 120 k-points, spin-polarised): from 18 s (2 steps) to 57 s (6 steps) on 16 vCPUs (AMD EPYC), summing to 4.7 min.", "r²SCAN+rVV10 single point with band energies, 3 runs (22 atoms, 120 k-points, bands at 59 k-points, spin-polarised): 14 to 34 s each on 16 vCPUs (AMD EPYC), summing to 75 s.", "Together these used 95 vCPU-minutes."]}}